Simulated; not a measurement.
{"formula": "CaLaFeCrO6", "space_group": "Pc", "property": "magnetic ordering temperature, exchange couplings and magnons", "method": {"name": "r²SCAN+U (U = 2.5 eV on Fe and 1 eV on Cr) fit to collinear orders' energies, with a classical Monte Carlo", "program": "The DFT code and UppASD 6.0.2", "known_error": "On oxides and fluorides with a U it was mostly too low, and came within a quarter of the measured ordering temperature for 7 of 9 in our first test but only 1 of 11 in a second, where it gave 0.1 to 2 times the measured one, and it was far too high for a ferromagnetic iodide."}, "notes": ["These values belong to the calculated collinear order, which may well not be the real one, and another order would have others.", "The couplings are from the energies of collinear orders, with the relaxed crystal held. 46 runs were made, in cells of up to 40 atoms. The k-meshes have 45 to 90 points.", "The Curie–Weiss temperature is much rougher than an ordering temperature, and can have the wrong sign where couplings compete.", "A coupling's neighbours are the number of such pairs that an atom of its first site has, on average.", "With a U the couplings and magnons may still be too strong. Classical spins order too low, which can hide that in the temperature.", "The remaining notes are on the crystal's structure and ground state.", "In our tests on oxides, the gap in r²SCAN with a U missed measured ones by 0.5 eV on average, and was about as often too wide as too narrow.", "r²SCAN+U can choose the wrong magnetic order, or give one to a crystal that really has none."], "caution": "Some of these results are doubtful; see the notes after them.", "values": {"neel_temperature_K": null, "mean_field_temperature_K": null, "curie_weiss_temperature_K": -87, "model_keeps_the_order": null, "magnon_bandwidth_meV": null, "mean_spins_with_what_they_induce_μB": {"Fe": 5.0, "Cr": 2.0}, "chief_couplings": [{"pair": "Fe–Cr", "distance_Å": 3.82, "neighbours": 1, "spins": "opposed", "J_meV": -1.47}, {"pair": "Fe–Cr", "distance_Å": 3.82, "neighbours": 1, "spins": "parallel", "J_meV": 0.74}, {"pair": "Fe–Cr", "distance_Å": 3.86, "neighbours": 2, "spins": "opposed", "J_meV": -7.13}, {"pair": "Fe–Cr", "distance_Å": 3.86, "neighbours": 2, "spins": "parallel", "J_meV": 3.81}, {"pair": "Fe–Fe", "distance_Å": 5.42, "neighbours": 6, "spins": "33% opposed", "J_meV": {"from": -0.54, "to": -0.36}}, {"pair": "Fe–Fe", "distance_Å": 7.64, "neighbours": 2, "spins": "opposed", "J_meV": -3.28}, {"pair": "Fe–Fe", "distance_Å": 7.72, "neighbours": 2, "spins": "parallel", "J_meV": -5.96}, {"pair": "Cr–Cr", "distance_Å": 5.43, "neighbours": 10, "spins": "60% opposed", "J_meV": {"from": -0.77, "to": 1.56}}, {"pair": "Cr–Cr", "distance_Å": 5.47, "neighbours": 2, "spins": "opposed", "J_meV": -0.51}, {"pair": "Cr–Cr", "distance_Å": 7.72, "neighbours": 2, "spins": "parallel", "J_meV": -0.37}]}, "structure": {"cell": {"a": 5.451, "b": 5.467, "c": 9.368, "beta": 125.39}, "sites": [["Ca", "2a", 0, 0.2116, 0], ["La", "2a", 0.4827, 0.276, 0.4988], ["Fe", "2a", 0.2385, 0.252, 0.7492], ["Cr", "2a", 0.739, 0.249, 0.2488], ["O", "2a", 0.0549, 0.0301, 0.2865], ["O", "2a", 0.4151, 0.4623, 0.2087], ["O", "2a", 0.4957, 0.0224, 0.7173], ["O", "2a", 0.575, 0.2616, 0.0086], ["O", "2a", 0.9188, 0.2358, 0.4933], ["O", "2a", 0.9873, 0.4737, 0.7909]], "relaxed_in": "r²SCAN+U (U = 2.5 eV on Fe and 1 eV on Cr)", "starting_structure": "a calculated one from the Materials Project"}, "ground_state": {"method": "r²SCAN+U", "program": "dft", "energy_above_hull_meV_per_atom": 30, "magnetic_order": "antiferromagnetic"}, "notes_on_the_results": {"notes": ["They are fitted to E = −Σ J e·e over pairs of unit vectors, so a positive J favours parallel spins. There are 26 couplings, out to 7.7 Å, which take in those of longer bonds. Of the couplings, 8 are too small to tell from none, and taken as none. The fit has no separate term for 4 bonds within that reach. The fit misses the energies by 0.28 meV per spin, where those energies span 24 meV per spin. So large a misfit could hide weak couplings that matter, so the results are rough.", "All of one atom's couplings add up to: Fe +17.8, Cr +27.3 meV. In such a sum each counts as positive where it favours this order. In the model, parallel spins lie 19 meV per spin above this order, with the structure held.", "Cooled in UppASD, the model ends in a spiral or canted state, 0.27 meV per spin below this order. That gain is 2.4% of the cooled state's energy. In that state the Fe–Cr pairs at 3.86 Å that are opposed in this order have a mean cosine of −0.78, and the Fe–Fe pairs at 7.72 Å that are parallel in this order have a mean cosine of +0.22. The gain is under twice what the fit misses its own energies by, so it doesn't show which state is really lower.", "In a classical Monte Carlo (UppASD) the cooled state orders at 48 K, against 90 K in mean field. Since that state isn't the collinear order that was calculated, neither of its temperatures is given as a value.", "With the same couplings, quantum spins that all had one S would have mean-field and Curie–Weiss temperatures (S + 1)/S times as large as these classical ones. But the model's moments differ in size, and if the real spins do too, no such factor holds."]}, "run_times": {"this_property": ["r²SCAN+U single point, 46 runs (spin-polarised): from 28 s (20 atoms, 90 k-points) to 1.9 min (40 atoms, 54 k-points) on 16 vCPUs (AMD EPYC), summing to 49 min.", "UppASD, classical Heisenberg Monte Carlo temperature scan with the model's ground state (8 spins and 72 couplings per cell, supercells of some thousands of spins): 25 s on 16 vCPUs (Intel Xeon).", "Together these used 13 vCPU-hours."]}}